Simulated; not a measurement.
{"formula": "Pd8Ga2Si", "space_group": "C2/m", "property": "optical response and colour of a metal", "method": {"name": "r²SCAN", "program": "dft", "known_error": "In our tests on 21 metals, its reflectance near 633 nm missed the measured one by 4 percentage points in the median, but by 19 to 28 in copper, TiN and AuAl₂, and in an earlier test by 38 in VN."}, "notes": ["The spectrum is that of independent particles, without local fields or spin–orbit coupling. The free electrons' damping isn't calculated, but taken as 0.1 eV. The transitions between bands are smeared by 0.1 eV, and their lifetimes, which would smooth peaks and dips, are left out.", "A reflectance is a flat surface's at normal incidence, and the colour is that of its mirror reflection in daylight. They and ε are means over polarisations. The film is free-standing and has that mean ε, and the sunlight is AM1.5G. The sphere is far smaller than the wavelength, and a value for a range is a mean over photon energy.", "The lowest plasmon is taken as the first energy at which ε₁ rises through zero with an ε₂ under 2, or under 5 if that zero is sharp."], "structure": {"cell": {"a": 15.399, "b": 4.046, "c": 5.474, "beta": 105.88}, "sites": [["Pd", "4i", 0.0986, 0, 0.433], ["Pd", "4i", 0.151, 0, 0.9694], ["Pd", "4i", 0.2854, 0, 0.6933], ["Pd", "4i", 0.4773, 0, 0.2337], ["Ga", "4i", 0.3182, 0, 0.2755], ["Si", "2a", 0, 0, 0]], "relaxed_in": "r²SCAN", "starting_structure": "a calculated one from the Alexandria database"}, "values": {"unscreened_plasma_energy_of_free_electrons_eV": 4.1, "least_unscreened_plasma_energy_over_polarisations_eV": 3.62, "polarisation_of_plasmon_and_onset": "in the direction in which the crystal conducts best", "lowest_plasmon_eV": null, "interband_onset_eV": null, "reflectance_percent": {"450 nm": 50, "550 nm": 57, "633 nm": 59, "650 nm": 59}, "permittivity_at_633_nm": {"ε1": -5.1, "ε2": 20}, "interband_ε2": {"0.5 eV": 92, "0.75 eV": 48, "1 eV": 31, "1.25 eV": 27, "1.5 eV": 24, "2 eV": 19, "3 eV": 11, "5 eV": 6.0}, "plasmonic_quality_−ε1/ε2_at_633_nm": 0.26, "colour_CIELAB": {"L*": 80, "a*": -1, "b*": 6, "C*": 6}, "sunlight_absorbed_by_an_opaque_piece_percent": 38, "daylight_through_a_10_nm_film_percent": 26, "width_of_hyperbolic_range_eV": 0.0, "absorption_of_a_small_sphere_in_water_um2_per_um3": {"400 to 700 nm": 19, "700 to 1350 nm": 5.3}, "mean_interband_ε2_from_800_to_2500_nm": 40}, "ground_state": {"method": "r²SCAN", "program": "dft", "energy_above_hull_meV_per_atom": 36, "magnetic_order": "none"}, "notes_on_the_results": {"notes": ["The free electrons' plasma energy is 4.10 eV (4.6 along b, 4.0 at 25° from c and 3.6 at 41° from a). The plasmon is given for light polarised in the direction in which the crystal conducts best. That polarisation's ε₁ first rises through zero at 5.27 eV, but with an ε₂ of 5.9 that is too damped to count as a plasmon. That polarisation has no plasmon up to 24 eV.", "For light polarised in the direction in which the crystal conducts best, the ε₂ of the transitions between bands is already over 1 at 0.3 eV, the lowest energy that is looked at, so no onset is given.", "At 633 nm, depending on the polarisation, the reflectance runs from 57 to 61%, a contrast of 4 points.", "The absorption of a small sphere of it in water has no strong, clear peak between 0.5 and 5 eV, but rises to 74 μm² per μm³ by 5 eV. The sphere's plasmon needs ε₁ near −3.5 and a small ε₂.", "From 6.27 eV to 7.16 eV, ε₁ is negative for one polarisation and positive for another, and that is the widest of several such stretches. But to count as hyperbolic it has to be larger in size than ε₂ in both, and no such range is 0.05 eV wide. Within that stretch it comes nearest at 6.68 eV, where ε is −0.83 + 4.1i along b and 0.37 + 3.9i nearly perpendicular to the ab plane."]}, "run_times": {"this_property": ["r²SCAN single point with independent-particle optics (11 atoms, 405 k-points, 180 bands, k·p interpolation between the k-points): 1.7 min on 16 vCPUs (Intel Xeon)."]}}